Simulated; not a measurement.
{"formula": "Rb7Mn12Sb12", "space_group": "C2/m", "property": "plasma frequency and Fermi velocity", "method": {"name": "r²SCAN+rVV10", "program": "The DFT code and BoltzTraP2 26.3.1", "known_error": "In our tests on 28 metals, its plasma frequencies missed the measured ones by 13% in the median and were mostly too high, most of all in the magnets Fe and FeSn, at 1.7 and 2.6 times the measured."}, "notes": ["BoltzTraP2 interpolated the bands from 202 irreducible k-points. The sums over the Fermi surface are at 300 K, without spin–orbit coupling. The plasma frequency is Drude's, unscreened. All electrons are taken to have one mean free path λ, which isn't calculated. Correlations that make electrons heavier are left out.", "These are the figures of the magnetic order that is given, and can change much with that order.", "The remaining notes are on the crystal's structure and ground state.", "r²SCAN+rVV10 can give a metal moments that are too large, or that the real one lacks, and can choose the wrong order.", "r²SCAN's large moments on Mn made several metals' volumes over 5% too large in our tests."], "caution": "Some of these results are doubtful; see the notes after them.", "structure": {"cell": {"a": 26.367, "b": 4.402, "c": 16.567, "beta": 102.9}, "sites": [["Rb", "2a", 0, 0, 0], ["Rb", "4i", 0.0782, 0, 0.5592], ["Rb", "4i", 0.12, 0, 0.87], ["Rb", "4i", 0.2388, 0, 0.71], ["Mn", "4i", 0.0465, 0, 0.2891], ["Mn", "4i", 0.1655, 0, 0.1245], ["Mn", "4i", 0.2101, 0, 0.4577], ["Mn", "4i", 0.2787, 0, 0.9598], ["Mn", "4i", 0.3733, 0, 0.6171], ["Mn", "4i", 0.399, 0, 0.8018], ["Sb", "4i", 0.1518, 0, 0.2915], ["Sb", "4i", 0.2692, 0, 0.1224], ["Sb", "4i", 0.3153, 0, 0.4615], ["Sb", "4i", 0.3835, 0, 0.955], ["Sb", "4i", 0.4783, 0, 0.6217], ["Sb", "4i", 0.4973, 0, 0.1997]], "relaxed_in": "r²SCAN+rVV10", "starting_structure": "a measured one from the Crystallography Open Database"}, "values": {"plasma_frequency_eV": 1.17, "rms_fermi_velocity_1e5_m_per_s": 5.5, "resistivity_times_mean_free_path_1e-16_ohm_m2": 206, "lowest_plasma_frequency_eV": 0.05, "highest_plasma_frequency_eV": 2.02, "resistivity_times_mean_free_path_along_best_axis_1e-16_ohm_m2": 68.7, "resistivity_times_mean_free_path_along_worst_axis_1e-16_ohm_m2": null}, "ground_state": {"method": "r²SCAN+rVV10", "program": "dft", "energy_above_hull_meV_per_atom": 2, "magnetic_order": "antiferromagnetic"}, "notes_on_the_results": {"notes": ["The plasma frequency is 2.02 eV along b, 0.09 at 7° from a and 0.05 at 7° from the normal to the ab plane, with a root mean square of 1.17. On their own k-mesh, these sums have 0.052 states per eV and atom at the Fermi level.", "The resistivity times λ is 68.7 × 10⁻¹⁶ Ω m² along b, 38000 at 8° from a and over 100000 at 8° from the normal to the ab plane, with a harmonic mean of 206. A product of over 999 isn't given as a value, since it is only rough, and the k-mesh's noise can make it far too low.", "A plasma frequency under 0.2 eV may be mostly the k-mesh's noise.", "Its free electrons move almost only along one direction. Such a metal often opens a gap by a Peierls distortion, which needs a larger cell or less symmetry than the relaxation allows."]}, "run_times": {"this_property": ["r²SCAN+rVV10 single point with band energies, 5 runs (31 atoms, 135 k-points, spin-polarised): from 3.0 min (bands at 32 k-points) to 14 min (bands at 320 k-points) on 16 vCPUs, summing to 39 min.", "BoltzTraP2, band interpolation and Boltzmann transport, 3 runs (31 atoms, 12 bands): from 2 s (32 irreducible k-points) to 4 s (202 irreducible k-points) on 4 vCPUs (AMD EPYC), summing to 8 s.", "Together these used 10 vCPU-hours."]}}